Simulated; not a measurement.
{"formula": "UB2O6", "space_group": "C2/c", "property": "Seebeck coefficient against doping and temperature", "of": {"carriers": "electrons"}, "method": {"name": "Boltzmann equation at a constant relaxation time, on r²SCAN's bands with spin–orbit coupling and without rVV10", "program": "The DFT code and BoltzTraP2 26.3.1", "known_error": "In our only tests with gaps over 1 eV in r²SCAN, on three oxides and TiCoSb, whose gaps reach 2.2 eV, it fell short of all 14 measured coefficients, typically by a third. Our checks add no k-points between the lines that a note describes, so a value can occasionally be off by several times what they show, above all where many bands cross near an edge, as in a supercell."}, "notes": ["Each mass is that of one parabolic band with as many electrons and the same conductivity or Seebeck coefficient.", "While one sign of carrier conducts, the coefficient depends on how the relaxation time changes with energy, and not on its length. The second set of values has scattering in proportion to the density of states, which in doped crystals missed measurements by more, nearly always falling short, and sometimes had the wrong sign.", "Doping only moves the Fermi level in the static crystal's bands, which is crude at 10²¹ per cm³. Phonon drag and polarons are left out, and whether the crystal can be so doped or so heated isn't calculated.", "The remaining notes are on the crystal's structure and ground state.", "Where empty 5f levels set the gap, that in r²SCAN+rVV10 can be far narrower than a hybrid functional's, and we haven't tested it against measurement.", "With spin–orbit coupling a gap in r²SCAN+rVV10 is usually too narrow, so it needn't be nearer the real one than the gap without."], "caution": "Some of these results are doubtful; see the notes after them.", "structure": {"cell": {"a": 12.511, "b": 4.169, "c": 10.215, "beta": 122.77}, "sites": [["U", "4e", 0, 0.2255, 0.25], ["B", "8f", 0.1998, 0.3682, 0.7511], ["O", "8f", 0.0913, 0.2307, 0.4565], ["O", "8f", 0.1046, 0.2586, 0.7608], ["O", "8f", 0.1994, 0.3021, 0.233]], "relaxed_in": "r²SCAN+rVV10", "starting_structure": "a measured one from the Crystallography Open Database"}, "values": {"net_doping_per_cm3": [1e+18, 1e+19, 1e+20, 1e+21], "seebeck_coefficient_microvolt_per_K": {"300 K": [-880, -682, -483, -285], "600 K": [-936, -738, -540, -341], "900 K": [-939, -740, -542, -342]}, "seebeck_coefficient_with_scattering_by_density_of_states_microvolt_per_K": {"300 K": [-938, -740, -542, -349], "600 K": [-987, -789, -590, -391], "900 K": [-966, -768, -569, -369]}, "seebeck_coefficient_by_axis_microvolt_per_K": {"best conducting": {"300 K": [-838, -640, -441, -239], "600 K": [-971, -772, -574, -375], "900 K": [-958, -759, -561, -360]}, "second": {"300 K": [-923, -725, -527, -331], "600 K": [-857, -658, -459, -258], "900 K": [-868, -669, -471, -270]}, "third": {"300 K": [null, null, null, null], "600 K": [null, null, null, null], "900 K": [null, null, null, null]}}, "conductivity_over_relaxation_time_1e18_per_ohm_m_s": {"300 K": [0.00018, 0.0018, 0.018, 0.17], "600 K": [0.00013, 0.0013, 0.013, 0.13], "900 K": [0.00012, 0.0012, 0.012, 0.12]}, "conductivity_over_relaxation_time_by_axis_1e18_per_ohm_m_s": {"best conducting": {"300 K": [0.00027, 0.0027, 0.027, 0.25], "600 K": [0.00028, 0.0028, 0.028, 0.28], "900 K": [0.00028, 0.0028, 0.028, 0.28]}, "second": {"300 K": [0.00026, 0.0026, 0.026, 0.25], "600 K": [0.00012, 0.0012, 0.012, 0.11], "900 K": [7.4e-05, 0.00073, 0.0073, 0.07]}, "third": {"300 K": [null, null, null, null], "600 K": [null, null, null, null], "900 K": [null, null, null, null]}}, "fermi_level_above_the_conduction_band_bottom_eV": {"300 K": [-0.23, -0.17, -0.11, -0.05], "600 K": [-0.49, -0.37, -0.25, -0.13], "900 K": [-0.76, -0.58, -0.4, -0.22]}, "conductivity_mass_in_electron_masses": {"300 K": [160, 160, 160, 170], "600 K": [210, 210, 210, 210], "900 K": [240, 240, 240, 240]}, "seebeck_mass_in_electron_masses": {"300 K": [20, 20, 20, 19], "600 K": [15, 15, 15, 15], "900 K": [10, 10, 10, 10]}, "highest_power_factor_over_relaxation_time_1e10_W_per_m_K2_s": {"300 K": 1.4, "600 K": 1.5, "900 K": 1.4}, "doping_at_that_power_factor_per_cm3": {"300 K": 1e+21, "600 K": 1e+21, "900 K": 1e+21}, "seebeck_coefficient_at_that_power_factor_microvolt_per_K": {"300 K": -285, "600 K": -341, "900 K": -342}, "gap_of_these_bands_eV": 2.4}, "ground_state": {"method": "r²SCAN+rVV10", "program": "dft", "energy_above_hull_meV_per_atom": 0, "magnetic_order": "none"}, "notes_on_the_results": {"notes": ["Those differ slightly, which adds to the error of any difference between the runs, and can by itself fail a check.", "The electrons are so heavy that they may hop rather than move in bands, which the calculation assumes.", "The bands have a gap of 2.40 eV, against a gap of 2.77 eV without spin–orbit coupling. r²SCAN puts empty f bands too low and filled ones too high, so these results would be unreliable if the narrow f bands of U lay near a band edge, which this calculation doesn't tell.", "Within 0.3 eV of their bottom, the conduction bands have minima at Γ (one valley), at the zone-boundary point k = (0, 0, 0.5) (one valley, 0.01 eV higher), at Γ (one valley, 0.07 eV higher) and at the zone-boundary point k = (1, 0, −0.5) (one valley, 0.08 eV higher). Here k is in the reciprocal axes of the conventional cell. Valleys with a barrier of under 15 meV between them count as one. Where two bands cross, the interpolation can make the crossing look like a valley.", "The electrons are so heavy that their band is probably the f band of U, so these values are unreliable.", "The sums count the calculated bands' states within 1.2 eV of the band edges, with BoltzTraP2's limit on the Fermi function's argument (fd._FD_XMAX) set to 60. For the second set, our script finds the mean squared velocity at each energy in bins of 0.005 meV, on up to eight randomly shifted k-meshes.", "BoltzTraP2 interpolated the bands from 275 k-points that symmetry leaves distinct, and misses further points near the edges by about 1 meV. The crystal's lattice planes lie up to 8.6 Å apart, so each k-point near a band edge was put on a line of 16 across the zone, at right angles to those planes. As a check, the sums were repeated with lines of half as many, and with a Fourier series that is smoother from one line to the next, each time with other random shifts. That changes the given tables of Seebeck coefficients and conductivities by 3% or less, with a coefficient's size taken as at least 86 μV/K and at most 500. Any that it changes by over 5%, or doesn't give, is null, as is an axis's coefficient wherever its conductivity is. So is any mass or power factor that rests on one, or itself changes by over 10%, or whose best doping isn't settled.", "The values without an axis are for grains of all orientations side by side. In so low a symmetry the axes are the conductivity's principal ones, which are found anew at each doping and temperature. It can conduct under 5% as well along the third as it does at best, so the coefficient there is of little use.", "The highest power factor is sought among the dopings of 10¹⁷ to 10²¹ per cm³ that give the coefficient the carriers' own sign, and leave the Fermi level within 0.5 eV of the gap. At 300, 600 and 900 K it is still rising at one of those limits."]}, "run_times": {"this_property": ["r²SCAN single point (18 atoms, 48 k-points): 14 s on 4 vCPUs (AMD EPYC).", "r²SCAN single point (18 atoms, 180 k-points): 10 s on 16 vCPUs (AMD EPYC).", "r²SCAN single point with band energies (18 atoms, 48 k-points, bands at 90 k-points): 10 s on 16 vCPUs (AMD EPYC).", "r²SCAN single point with band energies (18 atoms, 48 k-points, bands at 28 k-points): 16 s on 4 vCPUs (AMD EPYC).", "r²SCAN+SOC single point with band energies, 2 runs (18 atoms, 48 k-points): 16 s (bands at 56 k-points) and 16 s (bands at 64 k-points) on 16 vCPUs (AMD EPYC).", "r²SCAN+SOC single point with band energies (18 atoms, 48 k-points, bands at 201 k-points): 8.6 min on 16 vCPUs (Intel Xeon).", "BoltzTraP2, band interpolation and Boltzmann transport, 3 runs (18 atoms, 15 bands): from 24 s (143 irreducible k-points) to 35 s (275 irreducible k-points) on 4 vCPUs (Intel Xeon), summing to 89 s.", "BoltzTraP2, band interpolation and search for valleys (18 atoms, 15 bands, 80 irreducible k-points): 3 s on 4 vCPUs (AMD EPYC).", "Together these used 2.7 vCPU-hours."]}}